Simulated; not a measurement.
{"formula": "BaSbO3", "space_group": "R-3", "property": "Bader charges", "method": {"name": "r²SCAN, with Bader's analysis of the density", "program": "our DFT code", "known_error": "In our tests on over 100 crystals, our DFT code's and VASP's mean charges of an element differed by 0.01 e in the median, and by about 0.3 e at most, in perchlorates, where our DFT code's match a calculation with all the electrons."}, "notes": ["Sites are numbered by element in the order of the structure's list, and are given only where an element's atoms differ by 0.05 e or more.", "A Bader charge is not an oxidation state: in a salt it's usually smaller, and in an alloy it also counts how the atoms share the space.", "Our own script averages the atoms' charges, and gives any maximum of the density on a bond between two like atoms of a non-metal or metalloid to those atoms.", "The values leave out spin–orbit coupling."], "values": {"mean_charges_e": {"Ba": 1.6, "Sb": 2.5, "O": -1.37}, "charges_of_unlike_sites_e": {"Sb1": 2.07, "Sb2": 2.93}, "mean_basin_volumes_Å3": {"Ba": 22.9, "Sb": 11.7, "O": 13.9}}, "structure": {"cell": {"a": 6.007, "c": 14.652}, "sites": [["Ba", "6c", 0, 0, 0.2502], ["Sb", "3a", 0, 0, 0], ["Sb", "3b", 0, 0, 0.5], ["O", "18f", 0.0192, 0.4816, 0.2457]], "relaxed_in": "r²SCAN", "starting_structure": "a calculated one from the Open Quantum Materials Database"}, "ground_state": {"method": "r²SCAN", "program": "our DFT code", "energy_above_hull_meV_per_atom": 69, "magnetic_order": "none"}, "notes_on_the_results": {"notes": ["The remaining notes are on the crystal's structure and ground state.", "At its size, the gap in r²SCAN is typically 20 to 40% too narrow, by our tests, and can be under half the real one."]}, "run_times": {"this_property": ["Our DFT code, r²SCAN single point with Bader charges (10 atoms, 7×7×7 k-mesh): 18 s on 4 vCPUs (AMD EPYC)."]}}